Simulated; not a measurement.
{"formula": "La2Cu2O5", "space_group": "P4_2/m", "property": "band gap", "method": {"name": "HSE06, without phonons or spin–orbit coupling", "program": "dft", "known_error": "In our tests on nine magnetic oxides of copper, HSE06's gap was always wider than the measured one, by 1.4 eV on average."}, "notes": ["Whether the gap is direct is judged in the zone of the magnetic cell, which is twice as large as the crystal's primitive cell and folds its bands.", "Excitations within a partly filled d shell can absorb light far below this gap.", "The remaining notes are on the crystal's structure and ground state.", "r²SCAN can choose the wrong magnetic order, or give one to a crystal that really has none."], "caution": "The crystal's structure or ground state is in some doubt; see the notes after the results.", "structure": {"cell": {"a": 6.639, "c": 5.548}, "sites": [["La", "4j", 0.1085, 0.268, 0], ["Cu", "4j", 0.4133, 0.6815, 0], ["O", "2e", 0, 0, 0.25], ["O", "8k", 0.2154, 0.5935, 0.2423]], "relaxed_in": "r²SCAN", "starting_structure": "a calculated one from the Alexandria database"}, "values": {"band_gap_eV": 3.11, "gap_type": "direct", "least_direct_gap_eV": 3.11, "sizes_of_the_largest_moments_within_atomic_spheres_μB": {"Cu": 0.67, "O": 0.16}}, "ground_state": {"method": "r²SCAN", "program": "dft", "energy_above_hull_meV_per_atom": 25, "band_gap_eV": 1.02, "magnetic_order": "antiferromagnetic"}, "notes_on_the_results": {"notes": ["The remaining notes are on the crystal's structure and ground state.", "Another structure of this formula, a measured one (COD 2005541) in space group Pbam, lies 10 meV per atom below the crystal."]}, "run_times": {"this_property": ["HSE06 single point with band energies (36 atoms, 16 k-points, bands at 3 k-points, spin-polarised): 2.0 min on 32 vCPUs (AMD EPYC)."]}}